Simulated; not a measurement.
{"formula": "SrBe2N2", "space_group": "I4/mcm", "property": "Bader charges", "method": {"name": "r²SCAN, with Bader's analysis of the density", "program": "our DFT code", "known_error": "In our tests on over 100 crystals, our DFT code's and VASP's mean charges of an element differed by 0.01 e in the median, and by about 0.3 e at most, in perchlorates, where our DFT code's match a calculation with all the electrons."}, "notes": ["A Bader charge is not an oxidation state: in a salt it's usually smaller, and in an alloy it also counts how the atoms share the space.", "Our own script averages the atoms' charges, and gives any maximum of the density on a bond between two like atoms of a non-metal or metalloid to those atoms.", "The remaining notes are on the crystal's structure and ground state.", "The gap in r²SCAN is typically 20 to 30% too narrow, by our tests."], "structure": {"cell": {"a": 5.598, "c": 7.564}, "sites": [["Sr", "4a", 0, 0, 0.25], ["Be", "8h", 0.127, 0.627, 0], ["N", "8h", 0.3321, 0.8321, 0]], "relaxed_in": "r²SCAN", "starting_structure": "a measured one from the Crystallography Open Database"}, "values": {"mean_charges_e": {"Sr": 1.49, "Be": 1.69, "N": -2.43}, "mean_basin_volumes_Å3": {"Sr": 16.8, "Be": 1.7, "N": 19.5}}, "ground_state": {"method": "r²SCAN", "program": "our DFT code", "energy_above_hull_meV_per_atom": 0, "magnetic_order": "none"}, "run_times": {"this_property": ["Our DFT code, r²SCAN single point with Bader charges (10 atoms, 7×7×7 k-mesh): 8 s on 4 vCPUs (AMD EPYC)."]}}